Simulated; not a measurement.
{"formula": "CuV2Se4", "space_group": "Pm", "property": "relaxed structure and formation energy", "method": {"name": "r²SCAN", "program": "dft", "known_error": "On magnetic metals in our tests, it missed measured formation enthalpies by 0.08 eV per atom and volumes by 2% on average. Its competing phases and elements may have used any of our builds. Put on one zero, their energies agreed within 0.13 meV per atom in nine of ten, but about one magnetic run in fifty ended in another state."}, "notes": ["A learned potential took the relaxation's first steps, and DFT finished it. No distortion of lower symmetry was looked for, except any that an order of spins or orbitals brings, so the crystal may be unstable against one.", "The hull is built from a list of measured and predicted phases of these elements, in the same method. Most of those were relaxed by a learned potential and then loosely by DFT, which in a few left the potential's cell as it was.", "In our tests the cohesive energies of 22 transition metals missed by 0.4 eV per atom on average, and a compound carries its elements' errors in proportion.", "The states at the Fermi level are averaged over about 0.1 eV.", "A label such as V1 counts that element's sites, in the structure's order.", "The formation energy is relative to fcc Cu, bcc V and trigonal Se.", "Without a U, r²SCAN can turn an insulating sulfide or selenide with moments into a metal, as r²SCAN did GaV₄S₈ in our tests, though most such metals had no gap in HSE06 either.", "r²SCAN can give a metal moments that are too large, or that the real one lacks, and can choose the wrong order."], "caution": "Some of these results are doubtful; see the notes after them.", "structure": {"cell": {"a": 6.207, "b": 3.638, "c": 6.564, "beta": 107.48}, "sites": [["Cu", "1a", 0, 0, 0], ["V", "1a", 0.1895, 0, 0.4292], ["V", "1b", 0.6129, 0.5, 0.416], ["Se", "1a", 0.4081, 0, 0.1689], ["Se", "1a", 0.8851, 0, 0.6273], ["Se", "1b", 0.3989, 0.5, 0.6697], ["Se", "1b", 0.9069, 0.5, 0.1994]], "relaxed_in": "r²SCAN", "before_relaxation": {"source": "a calculated one, made by putting other elements into a structure from the Materials Project or the Crystallography Open Database and relaxing it with the learned potential PET-OMat", "space_group": "Pm", "cell": {"a": 6.151, "b": 3.42, "c": 6.773, "beta": 107.32}, "sites": [["Cu", "1a", 0, 0, 0], ["V", "1a", 0.2114, 0, 0.4359], ["V", "1b", 0.61, 0.5, 0.4259], ["Se", "1a", 0.4159, 0, 0.1694], ["Se", "1a", 0.9007, 0, 0.6359], ["Se", "1b", 0.4142, 0.5, 0.689], ["Se", "1b", 0.9165, 0.5, 0.2251]]}}, "values": {"formation_energy_eV_per_atom": -0.776, "energy_above_hull_meV_per_atom": 50, "cohesive_energy_eV_per_atom": 4.11, "band_gap_eV": 0.0, "states_at_fermi_level_per_eV_per_atom": 0.45, "unenhanced_sommerfeld_coefficient_mJ_per_K2_per_mol_of_atoms": 1.06, "density_g_per_cm3": 5.65, "volume_Å3_per_atom": 20.2, "magnetic_order": "ferromagnetic", "kind_of_order_is_decided_in_this_method": true, "net_moment_μB_per_formula_unit": 3.1, "dimensions_of_bonding": 3, "is_polar": true, "nearest_neighbours_Å": {"Cu–Se": 2.33, "V–Se": 2.42}, "neighbours": {"Cu": "4 Se (1 at 2.33, 2 at 2.41 and 1 at 2.44 Å) and 1 V at 2.71 Å [CuSe₄ tetrahedron, angles 98 to 121°]", "V1": "6 Se at 2.48 to 2.66 Å, 1 Cu at 2.71 Å and 2 V at 3.22 Å [VSe₆ octahedron, angles 80 to 98°]", "V2": "6 Se at 2.42 to 2.63 Å and 2 V at 3.22 Å [VSe₆ octahedron, angles 81 to 100°]", "Se1 and Se2": "1 Cu at 2.33 to 2.44 Å and 3 V at 2.48 to 2.60 Å", "Se3": "3 V (1 at 2.42 and 2 at 2.50 Å)", "Se4": "2 Cu at 2.41 Å and 3 V (1 at 2.63 and 2 at 2.66 Å)"}, "shortest_distances_of_other_pairs_Å": {"Cu–Cu": 3.64}, "lowest_mixture_of_other_formulas": [{"formula": "V5Se8", "space_group": "C2/m", "share_of_atoms": 0.619, "formation_energy_eV_per_atom": -0.98, "structure_is_from": "the Materials Project"}, {"formula": "Cu3VSe4", "space_group": "P-43m", "share_of_atoms": 0.381, "formation_energy_eV_per_atom": -0.576, "structure_is_from": "the Materials Project"}], "energy_above_that_mixture_meV_per_atom": 50}, "notes_on_the_results": {"notes": ["Through its 4 Se, Cu shares a face with 1 V, and corners with 2 Cu (Cu–Se–Cu 98°) and 9 V. Through its 6 Se, V1 shares a face with 1 Cu, edges with 6 V, and corners with 3 Cu. Through its 6 Se, V2 shares edges with 6 V, and corners with 6 Cu.", "Another structure of this formula, one built by analogy with a form of CuCr₂Se₄, in space group Fd-3m, lies 2 meV per atom above the crystal, which counts as a tie, and has nearly the same volume."]}, "run_times": {"relaxation_and_ground_state": ["The learned potential PET-OMat, first guess at the structure, which DFT may not use (7 atoms): 13 s on 4 vCPUs (Intel Xeon).", "r²SCAN single point, 2 runs (7 atoms): 19 s (320 k-points, light settings) and 27 s (72 k-points, spin-polarised) on 4 vCPUs (AMD EPYC).", "r²SCAN single point, 23 runs (spin-polarised): from 13 s (7 atoms, 320 k-points, light settings) to 2.2 min (28 atoms, 168 k-points) on 16 vCPUs (AMD EPYC), summing to 13 min.", "r²SCAN relaxation, 5 runs (spin-polarised): from 23 s (7 atoms, 280 k-points, 4 steps) to 3.4 min (28 atoms, 80 k-points, 10 steps) on 16 vCPUs (AMD EPYC), summing to 6.7 min.", "r²SCAN single point with band energies (7 atoms, 640 k-points, bands at 420 k-points, spin-polarised): 42 s on 16 vCPUs (AMD EPYC).", "Together these used 5.5 vCPU-hours."]}}